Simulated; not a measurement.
{"formula": "CsTiBr3", "space_group": "C2/m", "property": "magnetic ordering temperature, exchange couplings and magnons", "method": {"name": "r²SCAN+U+rVV10 (U = 1.4 eV on Ti) fit to collinear orders' energies, with a classical Monte Carlo", "program": "The DFT code and UppASD 6.0.2", "known_error": "On oxides and fluorides with a U it was mostly too low, and came within a quarter of the measured ordering temperature for 7 of 9 in our first test but only 1 of 11 in a second, where it gave 0.1 to 2 times the measured one, and it was far too high for a ferromagnetic iodide."}, "notes": ["These values belong to the calculated collinear order, which may well not be the real one, and another order would have others.", "The couplings are from the energies of collinear orders, with the relaxed crystal held. 11 runs were made, in cells of up to 40 atoms. The k-meshes have 12 to 18 points.", "The Curie–Weiss temperature is much rougher than an ordering temperature, and can have the wrong sign where couplings compete.", "A coupling's neighbours are the number of such pairs that an atom of its first site has, on average.", "With the same couplings, quantum spins S would have mean-field and Curie–Weiss temperatures (S + 1)/S times as large as these classical ones.", "With a U the couplings and magnons may still be too strong. Classical spins order too low, which can hide that in the temperature.", "An element's sites are numbered as they come in the structure.", "The remaining notes are on the crystal's structure and ground state.", "The crystal's structure is within 0.1 Å of space group P6_3/mmc.", "In our tests on five chlorides and bromides, the gap in r²SCAN with a U was up to 1.5 eV too narrow.", "r²SCAN+U+rVV10 can choose the wrong magnetic order, or give one to a crystal that really has none.", "With a U, an order of the d orbitals can distort a crystal far more than it really does."], "caution": "Some of these results are doubtful; see the notes after them.", "structure": {"cell": {"a": 13.143, "b": 7.563, "c": 6.491, "beta": 90.43}, "sites": [["Cs", "4i", 0.3331, 0, 0.2499], ["Ti", "2a", 0, 0, 0], ["Ti", "2c", 0, 0, 0.5], ["Br", "4i", 0.165, 0, 0.7528], ["Br", "8j", 0.0818, 0.2482, 0.2539]], "relaxed_in": "r²SCAN+U+rVV10 (U = 1.4 eV on Ti)", "starting_structure": "a measured one from the Crystallography Open Database"}, "values": {"neel_temperature_K": 4.5, "mean_field_temperature_K": 67, "curie_weiss_temperature_K": 63, "model_keeps_the_order": true, "magnon_bandwidth_meV": 41, "fastest_magnon_speed_km_per_s": 0.56, "mean_spins_with_what_they_induce_μB": {"Ti2": 2.0, "Ti1": 2.0}, "chief_couplings": [{"pair": "Ti2–Ti1", "distance_Å": 3.25, "neighbours": 2, "spins": "parallel", "J_meV": 10.3}, {"pair": "Ti2–Ti2", "distance_Å": 6.49, "neighbours": 2, "spins": "parallel", "J_meV": -3.9}, {"pair": "Ti2–Ti2", "distance_Å": 7.56, "neighbours": 2, "spins": "opposed", "J_meV": -0.25}]}, "ground_state": {"method": "r²SCAN+U+rVV10", "program": "dft", "energy_above_hull_meV_per_atom": 0, "magnetic_order": "antiferromagnetic", "kind_of_order_is_decided_in_this_method": false}, "notes_on_the_results": {"notes": ["They are fitted to E = −Σ J e·e over pairs of unit vectors, so a positive J favours parallel spins. There are 5 couplings, out to 7.6 Å, which take in those of longer bonds. Of the couplings, 2 are too small to tell from none, and taken as none. The fit misses the energies by 0.18 meV per spin, where those energies span 21 meV per spin.", "All of one atom's couplings add up to: Ti2 +13.3, Ti1 +20.5 meV. In such a sum each counts as positive where it favours this order. In the model, parallel spins lie 0.25 meV per spin above this order, with the structure held.", "In the model this order is stable against every small turn, so no spiral, canting or other order lies lower.", "In one direction its order has next to no stiffness, since its layers or chains are hardly coupled or since couplings cancel, and a lone layer or chain of such spins never quite orders. So the Monte Carlo's figure is only an estimate: the temperature at which the order spreads across the finite sample that was simulated, or across one of its layers. Whether and where the real crystal orders would depend on its anisotropy and on quantum fluctuations, which are left out.", "The magnons are from linear spin-wave theory without anisotropy. The long waves' speed in the slowest direction couldn't be settled.", "The remaining notes are on the crystal's structure and ground state.", "The crystal's relaxation began in space group P6_3/mmc with 10 atoms in the primitive cell, and didn't keep that symmetry.", "The magnetic order is undecided, since the lowest states are too close to rank with confidence.", "The gap depends on the order: in r²SCAN+U+rVV10 and on the same k-points, another state, with a net moment of 2.0 μB per formula unit, has a gap that is 0.12 eV narrower."]}, "run_times": {"this_property": ["r²SCAN+U+rVV10 single point, 11 runs (spin-polarised): from 10 s (20 atoms, 18 k-points) to 56 s (40 atoms, 12 k-points) on 16 vCPUs (AMD EPYC), summing to 5.9 min.", "UppASD, classical Heisenberg Monte Carlo temperature scan with the model's ground state and spin waves (4 spins and 8 couplings per cell, supercells of some thousands of spins): 26 s on 16 vCPUs (AMD EPYC).", "Together these used 1.7 vCPU-hours."]}}